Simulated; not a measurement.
{"formula": "Ba4RhS", "space_group": "C2/m", "property": "Bader charges", "method": {"name": "r²SCAN+rVV10, with Bader's analysis of the density", "program": "our DFT code", "known_error": "In our tests on over 100 crystals, our DFT code's and VASP's mean charges of an element differed by 0.01 e in the median, and by about 0.3 e at most, in perchlorates, where our DFT code's match a calculation with all the electrons."}, "notes": ["A Bader charge is not an oxidation state: in a salt it's usually smaller, and in an alloy it also counts how the atoms share the space.", "Our own script averages the atoms' charges, and gives any maximum of the density on a bond between two like atoms of a non-metal or metalloid to those atoms.", "Electrons between the atoms, as in an electride, count as an atom's unless the density has a maximum there."], "structure": {"cell": {"a": 15.448, "b": 4.495, "c": 7.884, "beta": 100.98}, "sites": [["Ba", "4i", 0.1088, 0, 0.3555], ["Ba", "4i", 0.3879, 0, 0.1251], ["Rh", "2a", 0, 0, 0], ["S", "2d", 0, 0.5, 0.5]], "relaxed_in": "r²SCAN+rVV10", "starting_structure": "a calculated one from the Alexandria database"}, "values": {"mean_charges_e": {"Ba": 0.84, "Rh": -1.86, "S": -1.49}, "mean_basin_volumes_Å3": {"Ba": 47.3, "Rh": 43.2, "S": 36.2}}, "ground_state": {"method": "r²SCAN+rVV10", "program": "our DFT code", "energy_above_hull_meV_per_atom": 65, "magnetic_order": "none"}, "run_times": {"this_property": ["Our DFT code, r²SCAN+rVV10 single point with Bader charges (6 atoms, 384 k-points): 14 s on 16 vCPUs (AMD EPYC)."]}}